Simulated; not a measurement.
{"formula": "Tm5Co4Si14", "space_group": "P2_1/c", "property": "Bader charges", "method": {"name": "r²SCAN, with Bader's analysis of the density", "program": "our DFT code", "known_error": "In our tests on ten compounds of lanthanides with 4f in the core, our DFT code's charge on the lanthanide was 0.03 to 0.08 e higher than VASP's, and no other element's differed by more."}, "notes": ["Sites are numbered by element in the order of the structure's list, and are given only where an element's atoms differ by 0.05 e or more.", "A Bader charge is not an oxidation state: in a salt it's usually smaller, and in an alloy it also counts how the atoms share the space.", "Our own script averages the atoms' charges, and gives any maximum of the density on a bond between two like atoms of a non-metal or metalloid to those atoms.", "Electrons between the atoms, as in an electride, count as an atom's unless the density has a maximum there.", "The remaining notes are on the crystal's structure and ground state.", "Tm is calculated as trivalent, with its 4f electrons held in the core, so their moment and levels are left out. Its PAW file is pslibrary's, regenerated with an added f projector that was set by agreement with VASP.", "r²SCAN can give a metal moments that are too large, or that the real one lacks, and can choose the wrong order."], "caution": "The crystal's structure or ground state is in some doubt; see the notes after the results.", "values": {"mean_charges_e": {"Tm": 1.57, "Co": -0.69, "Si": -0.36}, "charges_of_unlike_sites_e": {"Co1": -0.51, "Co2": -0.88, "Si1": 0.04, "Si2": -0.17, "Si3": -0.2, "Si4": -0.19, "Si5": -0.19, "Si6": -1.01, "Si7": -0.81}, "mean_basin_volumes_Å3": {"Tm": 14.3, "Co": 13.3, "Si": 16.8}}, "structure": {"cell": {"a": 12.291, "b": 7.734, "c": 7.67, "beta": 98.74}, "sites": [["Tm", "2a", 0, 0, 0], ["Tm", "4e", 0.3639, 0.2477, 0.342], ["Tm", "4e", 0.3642, 0.7491, 0.3393], ["Co", "4e", 0.0003, 0.6277, 0.8714], ["Co", "4e", 0.2489, 0.5002, 0.5603], ["Si", "4e", 0, 0.1641, 0.3362], ["Si", "4e", 0.1771, 0.0059, 0.7686], ["Si", "4e", 0.1768, 0.2263, 0.5496], ["Si", "4e", 0.1774, 0.506, 0.8175], ["Si", "4e", 0.1769, 0.7261, 0.0375], ["Si", "4e", 0.4435, 0.0004, 0.6136], ["Si", "4e", 0.439, 0.0004, 0.108]], "relaxed_in": "r²SCAN", "starting_structure": "a measured one from the Crystallography Open Database"}, "ground_state": {"method": "r²SCAN", "program": "our DFT code", "energy_above_hull_meV_per_atom": 0, "magnetic_order_without_4f_moments": "ferromagnetic", "kind_of_order_is_decided_in_this_method": false}, "notes_on_the_results": {"notes": ["The remaining notes are on the crystal's structure and ground state.", "The magnetic order is undecided, since the lowest states are too close to rank with confidence."]}, "run_times": {"this_property": ["Our DFT code, r²SCAN single point with Bader charges (46 atoms, 140 k-points, spin-polarised): 5.0 min on 16 vCPUs (AMD EPYC)."]}}